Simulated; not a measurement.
{"what": "Modifying a surface, as before an etch: added S, on bare Ag(100)", "coverage": "8 S atoms in the cell, which is 6.0 per nm², or 1/2 for each (1×1) cell of the unreconstructed face", "series": "The coverage changes, through 1, 4, 8, 12, 16 and 24 in the cell.", "method": "Plane-wave PAW DFT in our DFT code, with a smooth cutoff centred on 570 eV, a Γ-centred 3×3 mesh, a dipole correction, and Gaussian smearing of 0.2 eV, extrapolated to zero. Slabs and gases were relaxed in r²SCAN+rVV10. RPBE and rev-vdW-DF2 are single points on the r²SCAN+rVV10 structures and lattice, and of those only rev-vdW-DF2 has dispersion. The cell keeps the untreated lattice, so a modified layer can be strained. Energies have no zero-point, thermal or spin–orbit terms, and none is a barrier. Each slab's energy had a search for lower electronic states, spin-polarised ones included. Each gas is the lowest of a few shapes, in each functional's own lowest spin, which needn't be the measured ground state.", "starting_surface": "Ag₈₀, over 132.9 Å². The slab was cut from the bulk crystal, with 5 atomic layers. The lowest 2 are held at the bulk's places.", "search": "Basin hopping with short anneals, on the learned potentials PET-MAD-XS and PET-MAD-S (1.6), which have no spin, tried 16,665 structures, with the added atoms on the surface, in its bonds and beneath it. From the lowest, 400 more were tried on another learned potential. The lowest structures on like materials and with other added elements were also tried here, first on a learned potential. The surface's own atoms could move, but none was added or lost. A structure didn't count if a molecule had come off, if two like added atoms had bonded, if one lay among the held atoms, or if it stood over 6 Å above the starting top. DFT calculated 20 of them and relaxed 18, with PET-MAD-S choosing the optimiser's steps. DFT ranked them without spin, apart from the few that had a search for lower states. The lowest in this cell needn't be the real surface's form, nor one that it can reach.", "known_errors": "This kind's check against measurements passed for structures, and missed for energies and levels. In r²SCAN+rVV10, 25 bond lengths of adatoms on metals, Si and Ge were off by a mean 1.3% (0.03 Å), and the commonest site was right in all 30 layers, though for I on Ni(100) the lowest structure was a rebuilt one, and not the measured overlayer. It overbound H, O, Cl and I on metals by a mean 12% of the bond to the free atom (0.41 eV in 14 cases, against a mark of 8%), and by 28% in the four with a halogen. On those 14, rev-vdW-DF2 erred by 12% and RPBE by 5%. They take the lowest calculated coverage, which can be below the measured one. In r²SCAN+rVV10, eight changes of a work function, ionisation energy or electron affinity were off by a mean 38% (0.51 eV, against a mark of 25%), and 11 of 12 measured signs were right. The largest error was 87% (2.6 eV), for O on diamond, where the search found a rebuilt layer that the real surface needn't have. Against nine measured enthalpies of reactions among main-group gases, the bare electronic energies were off by a mean 2% (0.16 eV) in r²SCAN+rVV10, 8% in RPBE, 5% in rev-vdW-DF2 and 2% in HSE06. Against four of tungsten's fluorides, which also lack spin–orbit coupling, r²SCAN+rVV10 overbound by a mean 7% (0.9 eV). Removal energies haven't been checked against measurements, and aren't etch rates. They can jump by several eV between coverages, with how well the hole heals. Of about 1,600 whose remaining atoms another calculation also reached, a fifth were over 10% lower with the rest in its lowest known form. RPBE's removal energies can be far below the others'. In one test each on Si, TiN and HfO₂, relaxing the slabs in RPBE at its own volume raised them by 1, 5 and 19% (up to 0.65 eV), which closed under a fifth of that difference. A second search, twice as hard and from another seed, ended over 0.05 eV a cell above or below the first in 3 of 78 plain overlayers, and in 33 of 76 rebuilt layers. Those 33 differed by a median 3% of the mean reaction energy (0.04 eV), and four by over 10%. On the same structures and one k-point, VASP differed from our DFT code by a mean 0.7% in both 173 reaction energies (0.01 eV) and 100 removal energies (0.03 eV). Lower structures can still have been missed. A rebuilt layer's shift of levels depends on the structure that its search ended in, which all the methods share. In 76 such layers a second search moved it by a mean 22% (0.24 eV) in r²SCAN+rVV10, and by up to 2 eV, with a change of sign. It moved 78 plain overlayers' shifts by a mean 4%, and seven of those by 0.05 to 0.5 eV.", "lowest_structure_in_r²SCAN+rVV10": "Back bonds broken in the cell: 26. Added atoms that lie beneath a neighbour: 2. Atoms other than H, N, O, S and halogens that lie over 1.2 Å from the starting places that they best match: 5 Ag (up to 5.0 Å; 3 lifted by over 1.5 Å, and at most 2.2). New bonds among the surface's own atoms: 6 Ag–Ag.", "reaction_energies_eV (negative is downhill)": [{"reaction": "1/2 S₂(g) → S(surface)", "mean_from_the_starting_surface": {"r²SCAN+rVV10": -1.5, "RPBE": -0.88, "rev-vdW-DF2": -1.31}, "methods_on_its_sign": "they agree", "mean_from_4_to_8_in_the_cell": {"r²SCAN+rVV10": -1.09, "RPBE": -0.62, "rev-vdW-DF2": -0.96}}, {"reaction": "S(g) → S(surface)", "mean_from_the_starting_surface": {"r²SCAN+rVV10": -3.92, "RPBE": -3.23, "rev-vdW-DF2": -3.77}, "methods_on_its_sign": "they agree"}, {"reaction": "H₂S(g) → S(surface) + H₂(g)", "mean_from_the_starting_surface": {"r²SCAN+rVV10": -0.68, "RPBE": -0.12, "rev-vdW-DF2": -0.54}, "methods_on_its_sign": "they agree"}], "taking_off_an_atom": {"about": "The energy to take one atom of the surface into the gas, alone or with ligands from within 5 Å. PET-MAD-S ranked up to 12 unlike atoms that have enough within that reach, mostly with only their own and the nearest others, and DFT relaxed what the easiest of those left behind. That had no further search, so each value is an upper bound on its reaction's energy in this cell. A lone atom was taken from a modified site. Bonds and moves are net changes, since a like atom can drop into the hole. Only these products were tried.", "from_this_surface": [{"leaves_as": "Ag(g)", "its_unpaired_electrons_in_r²SCAN+rVV10": 1, "energy_eV": {"r²SCAN+rVV10": 3.29, "RPBE": 2.15, "rev-vdW-DF2": 2.89}, "methods_on_the_sign": "they agree", "bonds_cut": {"Ag–Ag": 2, "Ag–S": 2}, "net_bonds_gained_by_the_rest": {"Ag–Ag": -3, "Ag–S": 2}, "atoms_tried": 12, "largest_move_of_the_rest_Å": 1.53}], "from_the_starting_surface": [{"leaves_as": "Ag(g)", "its_unpaired_electrons_in_r²SCAN+rVV10": 1, "energy_eV": {"r²SCAN+rVV10": 3.69, "RPBE": 2.36, "rev-vdW-DF2": 3.23}, "methods_on_the_sign": "they agree", "bonds_cut": {"Ag–Ag": 8}, "atoms_tried": 1, "largest_move_of_the_rest_Å": 0.04}]}, "the_modified_layer": {"about": "All in r²SCAN+rVV10, as means over each group. For the surface's own atoms, two numbers are the values before and after the modification. Bonds are judged by distance. A back bond joins two of the starting surface's atoms, other than H and terminal groups, and counts as broken once it's 25% longer or another atom has gone into it. ICOHP (more negative for a stronger covalent bond, and not a bond energy) and the bond order ICOBI come from our DFT code's own, still provisional projection, and compare only between bonds of the same elements. Bader's charges are left out where their basins are in doubt. Löwdin's depend on the projection, and show only trends.", "added_atoms": [{"atoms": "5 S, bonded to 5 Ag", "height_over_those_Å": 1.01, "Bader_charge_e": -0.67, "Löwdin_charge_e": -0.78, "S–Ag": {"length_Å": 2.592, "range_Å": [2.39, 2.88], "ICOHP_eV": -1.38, "ICOBI": 0.24}}, {"atoms": "1 S, bonded to 7 Ag, with at least one of those over 0.6 Å above it", "height_over_those_Å": 0.69, "Bader_charge_e": -0.69, "Löwdin_charge_e": -0.81, "S–Ag": {"length_Å": 2.693, "range_Å": [2.48, 2.88], "ICOHP_eV": -0.97, "ICOBI": 0.16}}, {"atoms": "1 S, bonded to 4 Ag", "height_over_those_Å": 1.14, "Bader_charge_e": -0.65, "Löwdin_charge_e": -0.73, "S–Ag": {"length_Å": 2.497, "range_Å": [2.37, 2.67], "ICOHP_eV": -1.83, "ICOBI": 0.35}}, {"atoms": "1 S, bonded to 5 Ag, with at least one of those over 0.6 Å above it", "height_over_those_Å": 0.74, "Bader_charge_e": -0.71, "Löwdin_charge_e": -0.82, "S–Ag": {"length_Å": 2.607, "range_Å": [2.49, 2.83], "ICOHP_eV": -1.28, "ICOBI": 0.22}}], "lowest_and_highest_added_atom_over_the_starting_top_Å": [-0.16, 2.39], "mean_distance_to_the_nearest_like_added_atom_Å": {"S": 3.9}, "the_surface's_atoms": [{"atoms": "12 Ag, bonded to 1 S of the added atoms", "rise_Å": -0.01, "Bader_charge_e": [0.0, 0.12], "change_of_Löwdin_charge_e": 0.15, "back_bonds_an_atom": {"before": 10.0, "kept": 9.2, "broken": 0.8, "new": {"Ag": 0.5}}, "kept_back_bonds": {"to": "Ag", "length_Å": [2.875, 2.89], "ICOHP_eV": [-0.62, -0.59], "ICOBI": [0.093, 0.087]}}, {"atoms": "5 Ag, bonded to 2 S of the added atoms", "rise_Å": 0.16, "Bader_charge_e": [0.0, 0.23], "change_of_Löwdin_charge_e": 0.28, "back_bonds_an_atom": {"before": 9.6, "kept": 8.8, "broken": 0.8}, "kept_back_bonds": {"to": "Ag", "length_Å": [2.874, 2.976], "ICOHP_eV": [-0.62, -0.49], "ICOBI": [0.095, 0.072]}}, {"atoms": "3 lifted Ag, bonded to 2 S of the added atoms", "rise_Å": 2.09, "Bader_charge_e": [-0.02, 0.36], "change_of_Löwdin_charge_e": 0.42, "back_bonds_an_atom": {"before": 8.0, "kept": 1.7, "broken": 6.3, "new": {"Ag": 1.3}}, "kept_back_bonds": {"to": "Ag", "length_Å": [2.882, 2.925], "ICOHP_eV": [-0.77, -0.39], "ICOBI": [0.125, 0.06]}}, {"atoms": "3 Ag, bonded to 3 S of the added atoms", "rise_Å": 0.51, "Bader_charge_e": [-0.02, 0.37], "change_of_Löwdin_charge_e": 0.45, "back_bonds_an_atom": {"before": 8.0, "kept": 5.0, "broken": 3.0, "new": {"Ag": 0.3}}, "kept_back_bonds": {"to": "Ag", "length_Å": [2.866, 3.071], "ICOHP_eV": [-0.62, -0.33], "ICOBI": [0.098, 0.046]}}, {"atoms": "1 Ag, bonded to 4 S of the added atoms", "rise_Å": 0.89, "Bader_charge_e": [-0.02, 0.46], "change_of_Löwdin_charge_e": 0.52, "back_bonds_an_atom": {"before": 8.0, "kept": 2.0, "broken": 6.0, "new": {"Ag": 1.0}}, "kept_back_bonds": {"to": "Ag", "length_Å": [2.857, 3.203], "ICOHP_eV": [-0.54, -0.24], "ICOBI": [0.085, 0.034]}}], "broken_back_bonds_in_the_cell": 26}, "levels_eV": {"work_function_before_and_after": {"r²SCAN+rVV10": [4.28, 5.02], "RPBE": [4.05, 4.76], "rev-vdW-DF2": [4.53, 5.15]}, "its_change": {"r²SCAN+rVV10": 0.75, "RPBE": 0.72, "rev-vdW-DF2": 0.62}}, "other_structures": {"others_that_r²SCAN+rVV10_relaxed_to_within_0.01_to_0.2_eV_a_cell": 3, "some_with_other_sites_or_bonds (which needn't be the next lowest)": [{"r²SCAN+rVV10_energy_above_this_one_eV_a_cell": 0.09, "added_atoms": "4 S bonded to 4 Ag; 2 S bonded to 5 Ag; 1 S bonded to 6 Ag, with at least one of those over 0.6 Å above it; 1 S bonded to 7 Ag. Broken bonds of the surface's own: 19. New ones: 6."}, {"r²SCAN+rVV10_energy_above_this_one_eV_a_cell": 0.61, "added_atoms": "8 S bonded to 4 Ag. Broken bonds of the surface's own: 0."}]}, "structure": {"about": "Relaxed in r²SCAN+rVV10, in Cartesian Å, and without its 48 deepest atoms.", "cell": [[11.53, 0.0, 0.0], [0.0, 11.53, 0.0], [0.0, 0.0, 28.0]], "added": ["S 10.28 4.08 12.52", "S 8.16 8.48 12.10", "S 3.38 8.39 11.98", "S 5.72 2.87 11.78", "S 1.88 0.58 10.48", "S 9.60 0.67 10.42", "S 11.34 7.67 10.38", "S 1.66 4.27 9.97"], "others": ["Ag 8.07 3.26 12.32", "Ag 5.77 8.43 12.26", "Ag 9.25 6.27 12.08", "Ag 0.05 2.30 11.02", "Ag 2.06 6.47 11.01", "Ag 1.41 9.66 10.45", "Ag 10.03 9.79 10.43", "Ag 4.30 1.33 10.30", "Ag 4.24 4.32 10.26", "Ag 7.16 1.39 10.24", "Ag 4.33 10.02 10.18", "Ag 7.17 10.05 10.18", "Ag 7.37 7.16 10.07", "Ag 9.93 4.40 10.07", "Ag 4.54 7.13 10.06", "Ag 7.07 4.41 10.06", "Ag 11.52 0.08 8.37", "Ag 0.01 5.85 8.22", "Ag 5.74 11.49 8.17", "Ag 2.86 11.48 8.15", "Ag 11.49 2.95 8.14", "Ag 2.88 2.81 8.13", "Ag 8.63 11.52 8.13", "Ag 2.91 5.77 8.11", "Ag 8.63 2.88 8.10", "Ag 2.90 8.61 8.10", "Ag 5.73 2.84 8.09", "Ag 0.02 8.72 8.08", "Ag 5.81 8.66 8.07", "Ag 8.68 8.65 8.06", "Ag 8.65 5.75 8.04", "Ag 5.78 5.77 8.04"]}, "run_times": ["r²SCAN+rVV10 relaxation of the starting surface in our DFT code, with other functionals' single points (80 atoms): 1,541 s on 16 vCPUs (AMD EPYC).", "r²SCAN+rVV10 relaxations of a gas in our DFT code, with other functionals' single points, 5 runs (1 to 3 atoms): 29 to 671 s each on 8 vCPUs (AMD EPYC).", "relaxations with the treatment undone, on the learned potential PET-MAD-S (1.6): 25 s on 32 vCPUs (Intel Xeon 6975P-C).", "r²SCAN+rVV10 relaxations of the surfaces that products leave behind, in our DFT code, with other functionals' single points, 2 runs (79 to 87 atoms): 731 to 2,246 s each on 32 vCPUs (AMD EPYC, AMD EPYC 9755).", "basin hopping on the learned potentials PET-MAD-XS and PET-MAD-S (1.6), 2 runs (88 atoms): 1,100 to 1,471 s each on 16 vCPUs (AMD EPYC, Intel Xeon).", "random changes to structures, with no calculation, 2 runs: 6 to 10 s each on 4 vCPUs (AMD EPYC, Intel Xeon).", "relaxations with a learned potential, and not DFT, 4 runs (88 atoms): 1 to 32 s each on one shared H100.", "r²SCAN+rVV10 relaxations of a coverage's candidates in our DFT code, with other functionals' single points (88 atoms): 11,208 s on 32 vCPUs (Intel Xeon 6975P-C)."]}